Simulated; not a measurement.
{"formula": "MnCo2Ga4", "space_group": "P4/mmm", "property": "magnetic ground state among collinear orders", "method": {"name": "r²SCAN", "program": "dft", "known_error": "On metals of V to Ni other than oxides and halides in our tests, it told rightly whether a magnet has a net moment or is an antiferromagnet in 82 of 96, made strong magnets' net moments 14% too large on average, and gave moments to 13 of 22 that have no magnetic order. Its competing phases and elements may have used one too. Put on one zero, their energies agreed within 0.13 meV per atom in nine of ten, but about one magnetic run in fifty ended in another state."}, "notes": ["The moments are spins alone, and a site's is that within a sphere whose radius is about 0.4 of its atom's shortest bond.", "A label such as Co1 counts that element's sites, in the structure's order.", "r²SCAN puts the magnetic metals Cr, Fe and Co too low in energy beside many of their compounds, so one that has been made can seem unstable, most of all where that element is among its competing phases.", "r²SCAN can give a metal moments that are too large, or that the real one lacks, and can choose the wrong order."], "caution": "Some of these results are doubtful; see the notes after them.", "structure": {"cell": {"a": 4.041, "c": 5.855}, "sites": [["Mn", "1a", 0, 0, 0], ["Co", "1b", 0, 0, 0.5], ["Co", "1c", 0.5, 0.5, 0], ["Ga", "4i", 0, 0.5, 0.2703]], "relaxed_in": "r²SCAN", "starting_structure": "a calculated one from the Alexandria database"}, "values": {"magnetic_order": "antiferromagnetic", "kind_of_order_is_decided_in_this_method": false, "net_moment_μB_per_formula_unit": 0.0, "site_moments_μB": {"Mn": [3.1, -3.1], "Co1": [1.2, -1.2], "Co2": [1.19, -1.19]}, "list_of_orders": [{"order": "parallel spins on Mn with Co2 opposed (0.6 to 1.0 μB on Co)", "energy_meV_per_magnetic_atom": -22}, {"order": "the ground state's order (spins opposed in half of the Co2–Mn pairs at 2.86 Å and all of the Co1–Mn pairs at 2.93 Å)", "energy_meV_per_magnetic_atom": -20}, {"order": "parallel spins on Mn with Co1 opposed (0.3 to 0.8 μB on Co)", "energy_meV_per_magnetic_atom": 0}]}, "ground_state": {"method": "r²SCAN", "program": "dft", "energy_above_hull_meV_per_atom": 31}, "notes_on_the_results": {"notes": ["By their coarse meshes of k-points, the list's energies can be several meV off.", "The magnetic order is undecided, since the lowest states are too close to rank with confidence. One of them has a net moment of 2.7 μB per formula unit, and the values are for another. Spins are opposed in half of the Co2–Mn pairs at 2.86 Å and in all of the Co1–Mn pairs at 2.93 Å. The spins form alternating (112) layers, 2.0 Å apart.", "This is the lowest state found from 17 collinear starts. The list's distances and energies, per Mn or Co atom, are from rougher runs with fewer k-points, on one structure close to the final one. With the two compared states relaxed and with the full k-points, this state lies 2.2 meV per Mn or Co atom below the state whose large Mn spins are parallel.", "In its magnetic order, a distortion strains the crystal by up to 1.6%, which is averaged out in the structure that is given."]}}